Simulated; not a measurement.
{"reaction": "La(guan)3 → La(guan)2 + guan", "what": "Loss of guan from tris(N,N'-diisopropyl-2-dimethylamidoguanidinato)lanthanum as a radical, in the gas", "ligands": {"guan": "N,N'-diisopropyl-2-dimethylamidoguanidinato"}, "about": "Each species is calculated as one uncharged molecule in vacuum, in its lowest form found, whatever its form in a real solid, liquid or vapour. Molecules are chosen to fill series, and some have never been made.", "series": ["Loss of guan from M(guan)3 as a radical, in the gas", "Loss of X from LaX3 as a radical, in the gas"], "method": {"program": "The DFT code, in Gaussian basis sets, with all electrons and scalar relativity (X2C).", "structures": "Shapes, conformers and spins were searched with the learned potential OrbMol-v2. The lowest few of each spin were then relaxed in PBE0-D3(BJ), which also gave the harmonic vibrations. That used x2c-TZVPPall on C and H, and the energies' basis on other atoms.", "energies": "Single points on those structures, each with a search for lower electronic states, in x2c-TZVPPall (quadruple zeta from K on) with added diffuse functions, and with no counterpoise correction. Open shells are unrestricted, and so is a singlet where that lowers it. Each species has the spin that is lowest in ωB97M-V, which is the main method. ωB97M(2) is a double hybrid. Its second-order term can fail badly for a partly filled d shell, above all in the first row.", "thermal_terms": "An ideal gas at 1 bar, of rigid rotors with PBE0-D3(BJ)'s unscaled harmonic vibrations. The entropy of modes under about 100 cm⁻¹ is damped by Grimme's formula. Only one conformer counts, so entropies and free energies of floppy molecules are rough. All the methods share these terms, and the spin–orbit shift.", "charges_and_bond_orders": "Intrinsic charges and spin populations come from the DFT code's own form of intrinsic atomic orbitals, and bond orders are Wiberg–Mayer indices in similar orbitals.", "spin_orbit_coupling": "Its shift is that of self-consistent two-component PBE0, in a triple-zeta basis with spin–orbit core potentials on heavy atoms. A light degenerate radical has its first-order lowering instead, and a free F, Cl or Br atom has its hydride's shift plus that lowering (an atom's from the DFT code's built-in PBE atom)."}, "check_against_measurements": "This reaction counts as unchecked, as the check had too few cases like it. On 30 measured transition metals' bond enthalpies (nearly all to F, Cl or methyl, and none of them to Zr or Hf), ωB97M-V is off by a mean of 18 kJ/mol (4.8%), and passes the marks that were set beforehand.", "check_of_the_search": "Of 139 random reactions that were searched again, with 2.5 times the effort and other random starts, 0 of 263 species and 2 of 32 saddles came out over 4 kJ/mol lower. The largest fall in a barrier was 41 kJ/mol (13%). The reaction enthalpies moved by a mean of 0.1 kJ/mol (0.04%). That leaves out 1 whose repeat hadn't ended.", "doubts": ["Some of these results are doubtful; see the notes after them."], "products_less_reactants": {"enthalpy_at_298_K_kJ_per_mol": {"ωB97M-V": 493.5, "PBE0-D3(BJ)": 462.0, "r²SCAN-D4": 441.3, "ωB97M(2)": 477.5}, "agreement": "The 4 values agree on its sign. They span 52 kJ/mol, or 11% of ωB97M-V's.", "its_parts_kJ_per_mol": {"ωB97M-V electronic energy": 501.5, "spin–orbit shift": -0.4, "PBE0-D3(BJ) zero-point energy": -6.0, "heating to 298 K": -1.7}, "PBE0-D3(BJ)_entropy_at_298_K_J_per_mol_K": 240, "ωB97M-V_Gibbs_energy_at_1_bar_kJ_per_mol": {"298 K": 422, "500 K": 370, "700 K": 318}, "D3(BJ)_dispersion's_part_of_PBE0's_value_kJ_per_mol": 57.9}, "the_broken_bond_in_PBE0-D3(BJ)": {"ligand": "guan", "binds": "by 2 of its 2 possible donor atoms", "distances_Å": {"La–N": [2.519, 2.519]}, "sum_of_those_bonds'_orders": 0.91, "ligand's_intrinsic_charge_e": -0.4, "ligand's_Bader_charge_e": -0.72, "electronic_energy_to_part_the_unrelaxed_fragments_kJ_per_mol": 539, "their_relaxation_afterwards_kJ_per_mol": {"the rest": -10, "the ligand": -60}}, "ceilings_on_the_rate": {"method": "A rough ceiling, as no path was searched: the equilibrium constant, times the rate at which the two products would rejoin if every collision of hard spheres 5 Å across did so, and at most kT/h. A barrier to rejoining, a change of spin or the need to line up makes the real rate lower, perhaps by powers of ten. It's the forward rate alone, in the high-pressure limit, so a small molecule at a reactor's pressure can be far slower, and a surface far faster. The rates aren't checked against measurements, and an error of 10 kJ/mol changes one 8-fold at 300 °C. The methods share their entropies, whose error can be tenfold too, and isn't in the spread.", "200 °C": {"log10_of_the_rate_per_s": {"ωB97M-V": -32.1, "PBE0-D3(BJ)": -28.6, "r²SCAN-D4": -26.3, "ωB97M(2)": -30.3}, "spread_across_methods_in_powers_of_ten": 5.8, "in_ωB97M-V": {"set_by": "the products' parting", "ΔH_kJ_per_mol": 491, "log10_of_the_prefactor_of_exp(−ΔH/RT)_per_s": 22.2}}, "300 °C": {"log10_of_the_rate_per_s": {"ωB97M-V": -22.5, "PBE0-D3(BJ)": -19.6, "r²SCAN-D4": -17.7, "ωB97M(2)": -21.0}, "spread_across_methods_in_powers_of_ten": 4.8, "in_ωB97M-V": {"set_by": "the products' parting", "ΔH_kJ_per_mol": 490, "log10_of_the_prefactor_of_exp(−ΔH/RT)_per_s": 22.1}}, "400 °C": {"log10_of_the_rate_per_s": {"ωB97M-V": -15.8, "PBE0-D3(BJ)": -13.3, "r²SCAN-D4": -11.7, "ωB97M(2)": -14.5}, "spread_across_methods_in_powers_of_ten": 4.0, "in_ωB97M-V": {"set_by": "the products' parting", "ΔH_kJ_per_mol": 489, "log10_of_the_prefactor_of_exp(−ΔH/RT)_per_s": 22.1}}}, "species": [{"species": "La(guan)3", "name": "tris(N,N'-diisopropyl-2-dimethylamidoguanidinato)lanthanum", "formula": "C27H60LaN9", "spin": "singlet", "starts_relaxed": {"by the learned potential": 60, "by DFT, until clearly higher": 2}, "in_PBE0-D3(BJ)": {"bonds_to_the_centre": [{"ligand": "guan", "count": 3, "binds": "by 2 of its 2 possible donor atoms", "distances_Å": {"La–N": [2.519, 2.519]}, "sum_of_those_bonds'_orders": 0.91, "ligand's_intrinsic_charge_e": -0.4}], "angles_degrees": {"N–La–N": [53, 103, 114, 139]}, "centre's_charge_e": {"intrinsic": 1.21, "Bader": 2.17}, "dipole_moment_D": 0.0, "highest_filled_level_eV": -5.56, "orbital_gap_eV": 5.3, "zero_point_energy_kJ_per_mol": 2277.3, "entropy_at_298_K_J_per_mol_K": 1110, "strongest_harmonic_infrared_bands_[cm⁻¹,km/mol]": [[1070, 446], [1440, 532], [1553, 2144], [2994, 622], [3119, 680]], "atoms_Å": "La 0.000 0.000 0.000; C -3.941 -1.067 -1.334; C -3.553 -0.936 0.130; C -3.089 -2.279 0.687; N -2.504 0.052 0.274; C -2.497 0.930 1.273; N -3.672 1.367 1.872; C -4.844 1.675 1.105; C -3.780 1.533 3.293; N -1.305 1.366 1.667; C -1.125 2.677 2.256; C -0.157 2.589 3.425; C -0.613 3.658 1.205; H -3.079 -1.386 -1.925; H -4.733 -1.807 -1.470; H -4.285 -0.113 -1.737; H -4.444 -0.647 0.697; H -2.866 -2.193 1.752; H -2.181 -2.613 0.176; H -3.857 -3.046 0.559; H -5.692 1.024 1.350; H -4.625 1.574 0.044; H -5.156 2.711 1.292; H -2.857 1.211 3.771; H -3.979 2.573 3.582; H -4.601 0.918 3.683; H -2.075 3.074 2.627; H -0.521 1.898 4.187; H 0.815 2.225 3.083; H -0.004 3.567 3.888; H -0.441 4.647 1.639; H 0.328 3.304 0.775; H -1.338 3.761 0.396; C 1.717 -2.315 -2.627; C 0.751 -3.132 -1.773; C -0.528 -3.424 -2.540; N 0.441 -2.419 -0.551; C 1.048 -2.695 0.599; N 1.541 -3.963 0.880; C 0.813 -5.151 0.541; C 2.809 -4.156 1.524; N 1.158 -1.692 1.464; C 1.214 -1.917 2.894; C 2.253 -1.000 3.521; C -0.159 -1.680 3.517; H 1.940 -2.825 -3.568; H 1.290 -1.335 -2.859; H 2.656 -2.158 -2.093; H 1.245 -4.085 -1.555; H -1.220 -4.018 -1.940; H -0.321 -3.963 -3.467; H -1.032 -2.489 -2.802; H 0.636 -5.755 1.441; H 1.346 -5.781 -0.182; H -0.153 -4.881 0.119; H 3.461 -4.774 0.894; H 2.716 -4.656 2.497; H 3.294 -3.194 1.674; H 1.491 -2.952 3.117; H 3.241 -1.172 3.090; H 1.989 0.045 3.343; H 2.315 -1.150 4.601; H -0.129 -1.814 4.601; H -0.889 -2.379 3.105; H -0.506 -0.664 3.306; C -1.737 2.390 -2.546; C -0.569 1.677 -3.222; C -1.072 0.559 -4.122; N 0.331 1.137 -2.224; C 1.448 1.765 -1.872; N 2.130 2.595 -2.753; C 2.695 3.845 -2.332; C 2.307 2.252 -4.135; N 1.879 1.555 -0.632; C 3.283 1.631 -0.285; C 3.887 0.231 -0.228; C 3.447 2.340 1.050; H -2.444 2.778 -3.285; H -2.273 1.705 -1.883; H -1.375 3.227 -1.947; H -0.061 2.418 -3.848; H -0.243 0.051 -4.619; H -1.613 -0.185 -3.532; H -1.753 0.941 -4.886; H 2.282 4.667 -2.931; H 3.787 3.872 -2.439; H 2.445 4.027 -1.289; H 1.895 1.262 -4.322; H 1.821 2.965 -4.812; H 3.375 2.231 -4.385; H 3.843 2.190 -1.041; H 3.818 -0.252 -1.205; H 3.351 -0.390 0.495; H 4.940 0.267 0.063; H 2.923 1.790 1.835; H 4.499 2.412 1.335; H 3.028 3.348 1.015"}}, {"species": "La(guan)2", "name": "bis(N,N'-diisopropyl-2-dimethylamidoguanidinato)lanthanum", "formula": "C18H40LaN6", "spin": "doublet", "⟨S²⟩_in_ωB97M-V": 0.751, "starts_relaxed": {"by the learned potential": 64, "by DFT, until clearly higher": 3}, "in_PBE0-D3(BJ)": {"bonds_to_the_centre": [{"ligand": "guan", "count": 2, "binds": "by 2 of its 2 possible donor atoms", "distances_Å": {"La–N": [2.445, 2.477]}, "sum_of_those_bonds'_orders": 1.05, "ligand's_intrinsic_charge_e": -0.34}], "angles_degrees": {"N–La–N": [54, 107, 123, 144]}, "centre's_charge_e": {"intrinsic": 0.69, "Bader": 1.46}, "centre's_intrinsic_spin_population": 0.93, "dipole_moment_D": 5.05, "highest_filled_level_eV": -2.4, "orbital_gap_eV": 1.96, "zero_point_energy_kJ_per_mol": 1518.9, "entropy_at_298_K_J_per_mol_K": 837, "strongest_harmonic_infrared_bands_[cm⁻¹,km/mol]": [[1214, 284], [1440, 345], [1527, 790], [1559, 658], [3004, 287]], "atoms_Å": "La 0.000 0.000 0.000; C 1.792 -2.121 -3.313; C 0.892 -2.712 -2.234; C 1.724 -3.174 -1.049; N -0.087 -1.758 -1.743; C -0.905 -1.073 -2.539; N -1.344 -1.544 -3.760; C -1.414 -0.687 -4.913; C -1.547 -2.943 -4.008; N -1.298 0.113 -2.070; C -2.575 0.697 -2.431; C -2.401 2.161 -2.803; C -3.560 0.546 -1.275; H 2.531 -2.854 -3.645; H 1.217 -1.801 -4.184; H 2.325 -1.251 -2.922; H 0.408 -3.605 -2.648; H 2.461 -3.920 -1.352; H 2.273 -2.332 -0.609; H 1.089 -3.615 -0.279; H -0.740 -1.055 -5.697; H -2.424 -0.641 -5.334; H -1.100 0.318 -4.643; H -2.461 -3.074 -4.596; H -0.722 -3.406 -4.567; H -1.674 -3.471 -3.066; H -3.005 0.170 -3.289; H -3.357 2.619 -3.062; H -1.974 2.717 -1.965; H -1.722 2.276 -3.651; H -4.530 0.984 -1.525; H -3.712 -0.509 -1.038; H -3.182 1.040 -0.375; C -0.272 2.750 3.324; C -1.312 2.538 2.231; C -1.036 3.459 1.054; N -1.325 1.174 1.733; C -1.430 0.107 2.522; N -2.088 0.124 3.735; C -3.223 0.970 3.974; C -1.546 -0.538 4.891; N -0.864 -1.007 2.054; C -1.360 -2.325 2.402; C -0.206 -3.239 2.784; C -2.149 -2.908 1.234; H -0.463 2.114 4.189; H -0.271 3.790 3.661; H 0.725 2.513 2.943; H -2.291 2.826 2.635; H -1.046 4.506 1.362; H -0.048 3.254 0.625; H -1.788 3.326 0.274; H -3.970 0.413 4.549; H -3.675 1.258 3.027; H -2.973 1.877 4.540; H -1.339 0.195 5.682; H -0.610 -1.026 4.631; H -2.234 -1.286 5.300; H -2.046 -2.261 3.252; H 0.344 -2.846 3.640; H -0.562 -4.241 3.033; H 0.499 -3.327 1.955; H -1.522 -2.986 0.341; H -2.999 -2.268 0.990; H -2.528 -3.905 1.474"}}, {"species": "guan", "name": "the neutral radical of the N,N'-diisopropyl-2-dimethylamidoguanidinato ligand", "formula": "C9H20N3", "smiles": "CC(C)[N]C(=NC(C)C)N(C)C", "spin": "doublet", "⟨S²⟩_in_ωB97M-V": 0.786}], "notes_on_the_results": {"doubts": ["Without the double hybrid the functionals' values of the reaction energy still span 52 kJ/mol, and no CCSD(T) decides between them."]}, "run_times": ["search over shapes, conformers and spins, with the learned potential OrbMol-v2, 3 runs (32 to 97 atoms): 256 to 2,683 s each on 4 vCPUs (AMD EPYC).", "PBE0-D3(BJ) relaxations and vibrations, in the DFT code, 2 runs (65 to 97 atoms): 222 to 304 s each on one H200.", "single points in four functionals, with PBE0's charges and bond orders, in the DFT code, 2 runs (65 to 97 atoms): 94 to 133 s each on one H200.", "PBE0-D3(BJ) relaxations and vibrations, in the DFT code (32 atoms): 231 s on 16 vCPUs (AMD EPYC).", "single points in four functionals, with PBE0's charges and bond orders, in the DFT code (32 atoms): 90 s on 16 vCPUs (AMD EPYC).", "PBE0 single points without and with spin–orbit coupling, in the DFT code, 2 runs (65 to 97 atoms): 108 to 725 s each on 32 vCPUs (Intel Xeon).", "PBE0 single points without and with spin–orbit coupling, in the DFT code (32 atoms): 229 s on 8 vCPUs (AMD EPYC).", "PBE0-D3(BJ) single points of the two unrelaxed fragments, in the DFT code (65 atoms): 68 s on 32 vCPUs (AMD EPYC)."]}